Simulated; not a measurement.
{"formula": "K3PtO2", "space_group": "Pnnm", "property": "altermagnetism and spin splitting", "method": {"name": "r²SCAN", "program": "dft", "known_error": "Its classing of a given order agreed with a second analysis for all 137 antiferromagnets in our tests, so it is as sure as the calculated order and structure."}, "notes": ["These values belong to the calculated collinear order, which may well not be the real one, and another order would have others.", "In the calculated order, spins are opposed in all of the Pt–Pt pairs at 4.34 Å and in none at 5.76 Å. The real crystal's pattern can be another.", "The values leave out spin–orbit coupling.", "The remaining notes are on the crystal's structure and ground state.", "The magnetic orders were compared without spin–orbit coupling, which is strong on Pt, and can change which is lowest.", "r²SCAN can choose the wrong magnetic order, or give one to a crystal that really has none."], "caution": "Some of these results are doubtful; see the notes after them.", "structure": {"cell": {"a": 5.761, "b": 10.623, "c": 4.342}, "sites": [["K", "2a", 0, 0, 0], ["K", "4g", 0.3977, 0.2295, 0], ["Pt", "2c", 0, 0.5, 0], ["O", "4g", 0.2588, 0.6169, 0]], "relaxed_in": "r²SCAN", "starting_structure": "a calculated one from the Open Quantum Materials Database"}, "values": {"is_altermagnet": false, "largest_spin_moment_within_a_sphere_μB": 0.4, "best_other_order_less_best_altermagnet_meV_per_magnetic_atom": -0.4}, "ground_state": {"method": "r²SCAN", "program": "dft", "energy_above_hull_meV_per_atom": 16, "magnetic_order": "antiferromagnetic", "kind_of_order_is_decided_in_this_method": false}, "notes_on_the_results": {"notes": ["It isn't an altermagnet, since a translation takes one spin's atoms to the other's, which makes the two spins' bands the same at every k-point. Of the orders that were searched, the best altermagnet lies within 1 meV per Pt of it, which is too close to rank.", "The remaining notes are on the crystal's structure and ground state.", "The crystal lies 16 meV per atom above another structure of this formula, one built by analogy in space group P4_12_12.", "The magnetic order is undecided, since the lowest states are too close to rank with confidence.", "The gap depends on the order: in r²SCAN and on the same k-points, another state, with a net moment of 1.0 μB per formula unit, has a gap that is 0.12 eV narrower.", "Without a U, the gap in r²SCAN of a compound with moments on an open d shell can be several times too narrow."]}}